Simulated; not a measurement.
{"formula": "MgF2", "space_group": "P4_2/mnm", "property": "the elastic constants, and the bulk, shear and Young's moduli", "method": {"name": "small strains, starting from the crystal as relaxed in optB88-vdW", "program": "VASP 6.6.1", "run_in": "optB88-vdW", "as_run": ["VASP strained the relaxed crystal, in optB88-vdW."], "in_general": "The cell is strained slightly along each independent direction, its atoms are relaxed, and the elastic constants are read from the stresses, in the ground state's own method and magnetic order. The moduli are Hill's means for a dense polycrystal at 0 K. They say how a perfect crystal gives at first, and nothing of when it yields or breaks. Our DFT code, VASP or ABINIT gives the forces and stresses, and our own scripts fit the constants to them. Outside our DFT code they also relax the atoms, and they correct VASP's stress for its cutoff."}, "notes": ["VASP strained the relaxed crystal, in optB88-vdW."], "structure": {"cell": {"a": 4.655, "c": 3.073}, "sites": [["Mg", "2a", 0, 0, 0], ["F", "4f", 0.3029, 0.3029, 0]], "relaxed_in": "optB88-vdW", "starting_structure": "a measured one from the Crystallography Open Database"}, "values": {"bulk_modulus_in_GPa": 99, "shear_modulus_in_GPa": 52, "Young's_modulus_in_GPa": 132}, "notes_on_the_results": {"notes": ["Elastic constants in GPa (atoms relaxed under strains of about 1%, x along a and y in the plane of a and b): C₁₁ = 134, C₁₂ = 90.2, C₁₃ = 60.8, C₃₃ = 199, C₄₄ = 53.9, C₆₆ = 95.4.", "A polycrystal, by Hill's mean: bulk modulus 98.6 GPa, shear modulus 51.7 GPa, Young's modulus 132 GPa, Poisson's ratio 0.28."]}, "run_times": {"this_calculation": ["The learned potential PET-OMat, finite-difference Hessian to precondition DFT's relaxation, 4 runs (6 atoms): 10 to 11 s each on 4 vCPUs (AMD EPYC), summing to 41 s.", "VASP, optB88-vdW relaxation in a fixed cell for the elastic constants, 4 runs (6 atoms, 300 k-points): from 55 s (2 steps) to 2.7 min (4 steps) on 16 vCPUs, summing to 7.0 min.", "Together these used 1.9 vCPU-hours."]}}